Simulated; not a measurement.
{"title": "Bi dissolved in ScAl", "series": ["Bi in intermetallic compounds, on a host atom's site", "Guests in ScAl, on the Al site", "Guests in ScAl, on the Sc site"], "method": "Plane-wave PAW DFT in our DFT code, in a neutral periodic cell of the ideal crystal, of fixed size, at 0 K, with no zero-point energy or spin–orbit coupling. The learned potential PET-OMat-S 1.0 proposed starting structures, and gives none of the values. r²SCAN relaxed them with quicker settings: a 2×2×2 k-mesh, a smearing of 0.2 eV, coarser grids, larger cores for a host's late metals, and plane waves that fade out around 390 eV. r²SCAN's energies are single points at those structures, on a 5×5×5 mesh (interpolated from a coarser one) with that cutoff at 390 eV and a search for lower electronic and magnetic states, and are extrapolated from a smearing of 0.1 eV to none. PBEsol, RPBE and optB86b-vdW gave single points on the coarse mesh, with spin only where r²SCAN has moments and with those structures stretched to each one's own lattice, and take r²SCAN's correction for the mesh.", "definitions": "A solution energy is that of putting one guest atom in the crystal, and is positive where that costs energy. The guest comes from rhombohedral Bi. A removed host atom goes to a reservoir at either of two limits. Each is where the host meets that pure element (hexagonal close-packed Sc; face-centred cubic Al) or, if that comes first, where the other element's vacancies cost nothing. Each method has its own limits, which are named as in r²SCAN. These are outer bounds, which ignore antisites, the host's other compounds and any that the guest would form. A relaxation volume is by how much the defect would swell a free crystal, from the cell's pressure. The strain energy is roughly what that swelling would take off the solution energy, and hasn't been taken off. A route's highest saddle includes the making of any vacancy, and so is its activation energy in equilibrium, along its easiest direction. Routes and sites that aren't listed aren't compared, and may be lower.", "known_errors": "These solution energies haven't been checked against measurements. In compounds, activation energies were on average 51% off the measured ones, and 9 of 10 were too high. That misses our mark for the values. In tests, a final mesh 1.6 times as dense moved 9 solution energies by 0.03 eV on average (0.9% of their size, and 0.06 eV at most). Cells of twice the size moved 15 solution energies by 0.05 eV on average (1.4% of their size, and 0.19 eV at most). VASP in our DFT code's place moved 9 solution energies by 0.01 eV on average (0.3% of their size, and 0.03 eV at most).", "doubts": ["Some of these results are doubtful; see the notes after them."], "host": {"name": "ScAl", "structure": "CsCl type", "space_group": "Pm-3m (221)", "r²SCAN lattice constants, Å": [3.371, 3.371, 3.371], "r²SCAN bulk modulus, GPa": 81, "supercell": "108 sites, at least 14.3 Å from their images", "formation energy, eV per atom": {"r²SCAN": -0.49, "PBEsol": -0.47, "RPBE": -0.43, "optB86b-vdW": -0.48}, "r²SCAN mean Bader charges, e": {"Sc": 1.28, "Al": -1.28}, "r²SCAN chemical potentials, in eV from the pure elements'": {"Sc-rich": {"Sc": 0.0, "Al": -0.98}, "Al-rich": {"Sc": -0.98, "Al": 0.0}}}, "sites": {"on the Sc site": {"solution energy, eV": {"against pure Sc": {"r²SCAN": 2.51, "PBEsol": 2.15, "RPBE": 2.19, "optB86b-vdW": 2.23}, "Sc-rich": {"r²SCAN": 2.51, "PBEsol": 2.15, "RPBE": 2.19, "optB86b-vdW": 2.23}, "Al-rich": {"r²SCAN": 1.52, "PBEsol": 1.21, "RPBE": 1.33, "optB86b-vdW": 1.28}}, "agreement": "r²SCAN, PBEsol, RPBE and optB86b-vdW put its value against pure Sc from 2.15 to 2.51 eV, a spread of 14% of r²SCAN's value.", "in r²SCAN": {"guest's nearest atoms' distances, Å": {"Al": [3.07, 3.07, 3.07, 3.07, 3.07, 3.07, 3.07, 3.07], "Sc": [3.2, 3.2, 3.26, 3.26, 3.27, 3.27]}, "guest's Bader charge, e": -0.9, "guest's Bader volume, Å³": 29.4, "guest's moment, μB": 0.0, "relaxation volume, Å³": 9.7, "those distances in the perfect crystal, Å": {"Al": [2.92, 2.92, 2.92, 2.92, 2.92, 2.92, 2.92, 2.92], "Sc": [3.37, 3.37, 3.37, 3.37, 3.37, 3.37]}, "guest's distance from the site, Å": 0.0, "largest move of a host atom, Å": 0.17, "strain energy of the fixed cell, eV": 0.01, "atoms around the guest (x y z from it, Å)": "Al -1.78 1.78 -1.75; Al -1.78 1.78 1.75; Al -1.78 -1.78 1.75; Al 1.78 1.78 -1.75; Al 1.78 -1.78 1.75; Al 1.78 -1.78 -1.75; Al -1.78 -1.78 -1.75; Al 1.78 1.78 1.75; Sc 0.00 0.00 3.20; Sc 0.00 0.00 -3.20; Sc 0.00 3.26 0.00; Sc 3.26 0.00 0.00; Sc -3.27 0.00 0.00; Sc 0.00 -3.27 0.00"}}, "on the Al site": {"solution energy, eV": {"against pure Al": {"r²SCAN": 1.13, "PBEsol": 0.9, "RPBE": 1.09, "optB86b-vdW": 0.98}, "Sc-rich": {"r²SCAN": 0.15, "PBEsol": -0.04, "RPBE": 0.22, "optB86b-vdW": 0.03}, "Al-rich": {"r²SCAN": 1.13, "PBEsol": 0.9, "RPBE": 1.09, "optB86b-vdW": 0.98}}, "agreement": "r²SCAN, PBEsol, RPBE and optB86b-vdW put its value against pure Al from 0.90 to 1.13 eV, a spread of 20% of r²SCAN's value.", "in r²SCAN": {"guest's nearest atoms' distances, Å": {"Sc": [2.98, 2.98, 2.98, 2.98, 2.98, 2.98, 2.98, 2.98], "Al": [3.45, 3.45, 3.46, 3.46, 3.46, 3.46]}, "guest's Bader charge, e": -1.59, "guest's Bader volume, Å³": 32.7, "guest's moment, μB": 0.0, "relaxation volume, Å³": 12.8, "those distances in the perfect crystal, Å": {"Sc": [2.92, 2.92, 2.92, 2.92, 2.92, 2.92, 2.92, 2.92], "Al": [3.37, 3.37, 3.37, 3.37, 3.37, 3.37]}, "guest's distance from the site, Å": 0.0, "largest move of a host atom, Å": 0.09, "strain energy of the fixed cell, eV": 0.02, "atoms around the guest (x y z from it, Å)": "Sc -1.72 -1.72 1.72; Sc 1.72 -1.72 -1.72; Sc -1.72 1.72 1.72; Sc -1.72 -1.72 -1.72; Sc 1.72 -1.72 1.72; Sc -1.72 1.72 -1.72; Sc 1.72 1.72 -1.72; Sc 1.72 1.72 1.72; Al 0.00 -3.45 0.00; Al -3.45 0.00 0.00; Al 3.46 0.00 0.00; Al 0.00 3.46 0.00; Al 0.00 0.00 3.46; Al 0.00 0.00 -3.46"}}}, "compared": {"Sc-rich": {"lowest of these sites": {"r²SCAN": "Al site", "PBEsol": "Al site", "RPBE": "Al site", "optB86b-vdW": "Al site"}, "each route's highest saddle over the guest on its lowest site, eV": {"by Sc vacancies": {"r²SCAN": 4.46, "PBEsol": 4.44, "RPBE": 3.83, "optB86b-vdW": 4.24}, "by Al vacancies": {"PBEsol": 2.77, "RPBE": 2.41, "optB86b-vdW": 2.57}}, "lowest of these routes": {"r²SCAN": "by Al vacancies", "PBEsol": "by Al vacancies", "RPBE": "by Al vacancies", "optB86b-vdW": "by Al vacancies"}}, "Al-rich": {"lowest of these sites": {"r²SCAN": "Al site", "PBEsol": "Al site", "RPBE": "Al site", "optB86b-vdW": "Al site"}, "each route's highest saddle over the guest on its lowest site, or in a pair with a vacancy where that lies lower, eV": {"by Sc vacancies": {"r²SCAN": 1.53, "PBEsol": 1.64, "RPBE": 1.34, "optB86b-vdW": 1.5}, "by Al vacancies": {"PBEsol": 3.7, "RPBE": 3.37, "optB86b-vdW": 3.64}}, "such a pair's depth under the lowest site, with its vacancy paid for and with no clusters, eV": {"on Sc sites": {"r²SCAN": 0.02, "PBEsol": -0.03, "RPBE": 0.1, "optB86b-vdW": 0.11}}, "lowest of these routes": {"r²SCAN": "by Sc vacancies", "PBEsol": "by Sc vacancies", "RPBE": "by Sc vacancies", "optB86b-vdW": "by Sc vacancies"}}}, "notes_on_the_results": {"doubts": ["In r²SCAN the guest and a vacancy on the Sc sites still attract by 0.39 eV when 5.84 Å apart. If that comes from the cell's size, that site's solution, binding and activation energies are off by up to as much.", "The route by Sc vacancies has doubts, which its own record lists.", "The route by Al vacancies has doubts, which its own record lists."]}, "run_times": ["r²SCAN relaxation of the perfect supercell, in our DFT code (108 atoms): 83 s on 16 vCPUs (AMD EPYC).", "r²SCAN single points at the full cutoff, on the fine mesh with a search for lower electronic states, and on the coarse mesh, in our DFT code, 3 runs (108 atoms): 26 to 36 s each on one H100.", "single points in PBEsol, RPBE, optB86b-vdW, in our DFT code, 3 runs (108 atoms): 9 to 13 s each on one H100.", "relaxations of a reference crystal or molecule in each functional, in our DFT code, 8 runs (1 to 6 atoms): 5 to 50 s each on 8 vCPUs (AMD EPYC, Intel Xeon, Intel Xeon 6975P-C).", "a search for single sites' forms with the learned potential PET-OMat-S 1.0, which only proposes structures, 2 runs (108 atoms): 69 to 87 s each on 4 vCPUs (AMD EPYC).", "r²SCAN relaxations of one site, in our DFT code, 2 runs (108 atoms): 71 to 106 s each on 8 vCPUs (AMD EPYC 9755)."]}